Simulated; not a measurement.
{"formula": "HfH2S", "space_group": "R3m", "property": "Bader charges", "method": {"name": "r²SCAN, with Bader's analysis of the density", "program": "our DFT code", "known_error": "In our tests on over 100 crystals, our DFT code's and VASP's mean charges of an element differed by 0.01 e in the median, and by about 0.3 e at most, in perchlorates, where our DFT code's match a calculation with all the electrons."}, "notes": ["Sites are numbered by element in the order of the structure's list, and are given only where an element's atoms differ by 0.05 e or more.", "A Bader charge is not an oxidation state: in a salt it's usually smaller, and in an alloy it also counts how the atoms share the space.", "Our own script averages the atoms' charges, and gives any maximum of the density on a bond between two like atoms of a non-metal or metalloid to those atoms.", "The values leave out spin–orbit coupling."], "structure": {"cell": {"a": 3.417, "c": 12.996}, "sites": [["Hf", "3a", 0, 0, 0], ["H", "3a", 0, 0, 0.3091], ["H", "3a", 0, 0, 0.6067], ["S", "3a", 0, 0, 0.7957]], "relaxed_in": "r²SCAN", "starting_structure": "a calculated one from the Open Quantum Materials Database"}, "values": {"mean_charges_e": {"Hf": 2.15, "H": -0.53, "S": -1.09}, "charges_of_unlike_sites_e": {"H1": -0.56, "H2": -0.5}, "mean_basin_volumes_Å3": {"Hf": 11.3, "H": 5.6, "S": 21.2}}, "ground_state": {"method": "r²SCAN", "program": "our DFT code", "energy_above_hull_meV_per_atom": 0, "magnetic_order": "none"}, "notes_on_the_results": {"notes": ["The remaining notes are on the crystal's structure and ground state.", "At its size, the gap in r²SCAN is typically 20 to 40% too narrow, by our tests, and can be under half the real one."]}, "run_times": {"this_property": ["Our DFT code, r²SCAN single point with Bader charges (4 atoms, 1,024 k-points): 4 s on 4 vCPUs (AMD EPYC)."]}}